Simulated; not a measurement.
{"formula": "CsMo3Te3", "space_group": "P6_3/m", "property": "Bader charges", "method": {"name": "r²SCAN+rVV10, with Bader's analysis of the density", "program": "our DFT code", "known_error": "In our tests on over 100 crystals, our DFT code's and VASP's mean charges of an element differed by 0.01 e in the median, and by about 0.3 e at most, in perchlorates, where our DFT code's match a calculation with all the electrons."}, "notes": ["A Bader charge is not an oxidation state: in a salt it's usually smaller, and in an alloy it also counts how the atoms share the space.", "Our own script averages the atoms' charges, and gives any maximum of the density on a bond between two like atoms of a non-metal or metalloid to those atoms.", "Electrons between the atoms, as in an electride, count as an atom's unless the density has a maximum there.", "The values leave out spin–orbit coupling."], "caution": "The crystal's structure or ground state is in some doubt; see the notes after the results.", "values": {"mean_charges_e": {"Cs": 0.77, "Mo": 0.48, "Te": -0.74}, "mean_basin_volumes_Å3": {"Cs": 37.2, "Mo": 15.4, "Te": 40.4}}, "structure": {"cell": {"a": 10.143, "c": 4.589}, "sites": [["Cs", "2c", "1/3", "2/3", 0.25], ["Mo", "6h", 0.0226, 0.1603, 0.25], ["Te", "6h", 0.3428, 0.2941, 0.25]], "relaxed_in": "r²SCAN+rVV10", "starting_structure": "a calculated one from the Open Quantum Materials Database"}, "ground_state": {"method": "r²SCAN+rVV10", "program": "our DFT code", "energy_above_hull_meV_per_atom": 0, "magnetic_order": "none"}, "notes_on_the_results": {"notes": ["The remaining notes are on the crystal's structure and ground state.", "The ground state's bands, in r²SCAN+rVV10, touch or overlap only slightly, and that functional can close a real gap."]}, "run_times": {"this_property": ["Our DFT code, r²SCAN+rVV10 single point with Bader charges (14 atoms, 275 k-points): 11 s on 16 vCPUs (AMD EPYC)."]}}